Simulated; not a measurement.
{"formula": "La2PdIn2", "space_group": "C2/m", "property": "Bader charges", "method": {"name": "r²SCAN, with Bader's analysis of the density", "program": "our DFT code", "known_error": "In our tests on over 100 crystals, our DFT code's and VASP's mean charges of an element differed by 0.01 e in the median, and by about 0.3 e at most, in perchlorates, where our DFT code's match a calculation with all the electrons."}, "notes": ["Sites are numbered by element in the order of the structure's list, and are given only where an element's atoms differ by 0.05 e or more.", "A Bader charge is not an oxidation state: in a salt it's usually smaller, and in an alloy it also counts how the atoms share the space.", "Our own script averages the atoms' charges, and gives any maximum of the density on a bond between two like atoms of a non-metal or metalloid to those atoms.", "Electrons between the atoms, as in an electride, count as an atom's unless the density has a maximum there."], "caution": "The crystal's structure or ground state is in some doubt; see the notes after the results.", "structure": {"cell": {"a": 12.467, "b": 4.052, "c": 13.075, "beta": 118.54}, "sites": [["La", "4i", 0.0745, 0, 0.3538], ["La", "4i", 0.2073, 0, 0.1183], ["Pd", "4i", 0.2804, 0, 0.7056], ["In", "4i", 0.3792, 0, 0.4074], ["In", "4i", 0.4768, 0, 0.1076]], "relaxed_in": "r²SCAN", "starting_structure": "a calculated one from the Alexandria database"}, "values": {"mean_charges_e": {"La": 1.4, "Pd": -1.21, "In": -0.8}, "charges_of_unlike_sites_e": {"La1": 1.44, "La2": 1.36, "In1": -0.62, "In2": -0.98}, "mean_basin_volumes_Å3": {"La": 26.0, "Pd": 26.5, "In": 33.2}}, "ground_state": {"method": "r²SCAN", "program": "our DFT code", "energy_above_hull_meV_per_atom": 84, "magnetic_order": "none"}, "notes_on_the_results": {"notes": ["The remaining notes are on the crystal's structure and ground state.", "Started from a learned potential's guess instead, DFT relaxes the crystal into another form, with space group C2/m and 27.85 Å³ per atom, which is 6 meV per atom lower, and which the energy above the hull doesn't count."]}, "run_times": {"this_property": ["Our DFT code, r²SCAN single point with Bader charges (10 atoms, 320 k-points): 11 s on 16 vCPUs (AMD EPYC)."]}}